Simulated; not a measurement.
{"formula": "Sc4MgRh2", "space_group": "R-3m", "property": "orbital make-up of the electronic states", "method": {"name": "r²SCAN, with Löwdin's projections of the states", "program": "our DFT code", "known_error": "In our tests on 61 crystals, our DFT code and VASP agreed within 0.05 eV on a centre and 1 point on a share nine times in ten, but another choice of orbitals often changes a share by 10 to 60% of itself, and typically moves a centre by 0.1 eV, or by 0.3 for an early metal's d and 0.7 for a metal's p."}, "notes": ["Our DFT code projects the states on free atoms' orbitals, made orthogonal by Löwdin's method, and our own script averages over energy, so counts and shares are approximate.", "A shell's centre is the mean energy of the middle 80% of its filled states, over all its element's atoms, and its marks are the means around their 10% and 90% points. Its count includes its share of the bonds, so a formally empty shell has one too.", "Energies are from the Fermi level, and states are counted down to −12 eV, or −17 for Sc 3d. A shell may have gaps between its marks, so its centre is a mean and needn't be a level. Weight in a distant band can pull a mark far out, and the centre too.", "Densities of states are of both spins, and are converged to about 5%, except beside narrow peaks and in dips. Those at the Fermi level are averaged over about 0.1 eV, so beside a steep edge they take in its tail.", "The rest of the states lies in shells that aren't named, such as most elements' outer s, or in no orbital, as between the atoms. Most metals' empty p shells aren't projected on, so their neighbours' counts and shares take in part of that weight.", "The d shell of Sc is wide enough to take in part of the neighbours' states, so its weight in the filled states and at the Fermi level can be too high."], "structure": {"cell": {"a": 4.786, "c": 21.141}, "sites": [["Sc", "6c", 0, 0, 0.1355], ["Sc", "6c", 0, 0, 0.3847], ["Mg", "3a", 0, 0, 0], ["Rh", "6c", 0, 0, 0.2556]], "relaxed_in": "r²SCAN", "starting_structure": "a calculated one from the Alexandria database"}, "values": {"filled_shells": {"Sc 3d": {"electrons_per_atom": 1.8, "centre_eV": -1.84, "lower_mark_eV": -3.4, "upper_mark_eV": -0.2}, "Rh 4d": {"electrons_per_atom": 8.5, "centre_eV": -2.84, "lower_mark_eV": -3.4, "upper_mark_eV": -2.2}}, "states_at_the_fermi_level_per_eV_per_atom": 0.76, "mean_states_per_eV_per_atom_in_ranges_from_the_fermi_level": {"−1.5 to 0 eV": 0.53, "−0.3 to 0 eV": 0.69, "0 to 0.3 eV": 0.79, "0 to 1.5 eV": 1.03}, "shares_at_the_fermi_level_percent": {"Sc 3d": 67, "Rh 4d": 6, "the rest": 27}, "states_at_the_fermi_level_per_eV_per_atom_of_its_element": {"Sc 3d": 0.9, "Rh 4d": 0.16}}, "ground_state": {"method": "r²SCAN", "program": "our DFT code", "energy_above_hull_meV_per_atom": 75, "magnetic_order": "none"}, "notes_on_the_results": {"notes": ["Within 1.5 eV of the Fermi level the density of states, per eV and atom and averaged over about 0.1 eV, is highest (1.44) at +0.90 eV. Within 1.5 eV of the Fermi level it is lowest (0.26) at −1.00 eV."]}, "run_times": {"this_property": ["Our DFT code, r²SCAN single point with density of states (7 atoms, 9×9×9 k-mesh, 16×16×16 k-mesh for the density of states): 14 s on 16 vCPUs (AMD EPYC)."]}}